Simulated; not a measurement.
{"formula": "Ca8Cu2Ga", "space_group": "Cm", "property": "relaxed structure and formation energy", "method": {"name": "r²SCAN", "program": "dft", "known_error": "On alloys and other crystals with few anions or none in our tests, it missed measured formation enthalpies by 0.05 eV per atom and volumes by 1.5% on average. Its competing phases and elements may have used any of our builds. Put on one zero, their energies agreed within 0.13 meV per atom in nine of ten, but about one magnetic run in fifty ended in another state."}, "notes": ["The hull is built from a list of measured and predicted phases of these elements, in the same method. Most of those were relaxed by a learned potential and then loosely by DFT, which in a few left the potential's cell as it was.", "In our tests the cohesive energies of 22 transition metals missed by 0.4 eV per atom on average, and a compound carries its elements' errors in proportion.", "The states at the Fermi level are averaged over about 0.1 eV.", "A label such as Ca1 counts that element's sites, in the structure's order.", "The formation energy is relative to fcc Ca, fcc Cu and α-Ga.", "Our list of phases has no other structure of this formula, so none was compared."], "structure": {"cell": {"a": 9.182, "b": 13.509, "c": 5.766, "beta": 105.04}, "sites": [["Ca", "2a", 0, 0, 0], ["Ca", "2a", 0.2652, 0, 0.6254], ["Ca", "4b", 0.1304, 0.2664, 0.8104], ["Ca", "4b", 0.3289, 0.3697, 0.3942], ["Ca", "4b", 0.4356, 0.1301, 0.2164], ["Cu", "4b", 0.1338, 0.1849, 0.3129], ["Ga", "2a", 0.6314, 0, 0.8832]], "relaxed_in": "r²SCAN", "before_relaxation": {"source": "a calculated one from the Alexandria database", "space_group": "Cm", "cell": {"a": 9.189, "b": 13.59, "c": 5.788, "beta": 105.51}, "sites": [["Ca", "2a", 0, 0, 0], ["Ca", "2a", 0.2619, 0, 0.6256], ["Ca", "4b", 0.1303, 0.2664, 0.8115], ["Ca", "4b", 0.3289, 0.3704, 0.3961], ["Ca", "4b", 0.4338, 0.1294, 0.2199], ["Cu", "4b", 0.1327, 0.1852, 0.3129], ["Ga", "2a", 0.6297, 0, 0.8704]]}}, "values": {"formation_energy_eV_per_atom": -0.056, "energy_above_hull_meV_per_atom": 107, "cohesive_energy_eV_per_atom": 2.54, "band_gap_eV": 0.0, "states_at_fermi_level_per_eV_per_atom": 0.59, "unenhanced_sommerfeld_coefficient_mJ_per_K2_per_mol_of_atoms": 1.39, "density_g_per_cm3": 2.49, "volume_Å3_per_atom": 31.4, "magnetic_order": "none", "dimensions_of_bonding": 3, "is_polar": true, "nearest_neighbours_Å": {"Ca–Cu": 3.04, "Ca–Ga": 3.18}, "neighbours": {"Ca1, Ca2, Ca4 and Ca5": "2 Cu at 3.04 to 3.14 Å, 1 Ga at 3.28 to 3.51 Å and 8 Ca at 3.49 to 4.04 Å", "Ca3": "2 Cu at 3.08 and 3.09 Å, 1 Ga at 3.18 Å and 8 Ca at 3.58 to 4.04 Å", "Cu": "8 Ca at 3.04 to 3.14 Å [square antiprism]", "Ga": "8 Ca at 3.18 to 3.51 Å"}, "lowest_mixture_of_other_formulas": [{"formula": "Ca2Cu", "space_group": "Pnma", "share_of_atoms": 0.545, "formation_energy_eV_per_atom": -0.084, "structure_is_from": "the Materials Project"}, {"formula": "Ca28Ga11", "space_group": "Imm2", "share_of_atoms": 0.322, "formation_energy_eV_per_atom": -0.362, "structure_is_from": "the Materials Project"}, {"formula": "Ca", "share_of_atoms": 0.132}], "energy_above_that_mixture_meV_per_atom": 107}, "notes_on_the_results": {"notes": ["DFT reaches this structure both by itself and after a learned potential has taken the relaxation's first steps. No distortion of lower symmetry was looked for, except any that an order of spins or orbitals brings, so the crystal may be unstable against one.", "No moments survive from a start with parallel spins. The first, coarse run had moments, which died in the relaxation."]}, "run_times": {"relaxation_and_ground_state": ["The learned potential PET-MAD, first guess at the structure, which DFT may not use (11 atoms): 13 s on 4 vCPUs (AMD EPYC).", "r²SCAN single point, 3 runs (11 atoms): from 45 s (96 k-points, light settings) to 1.8 min (24 k-points, spin-polarised) on 4 vCPUs (Intel Xeon), summing to 4.1 min.", "r²SCAN single point, 2 runs (11 atoms): 18 s (288 k-points) and 34 s (96 k-points, spin-polarised, light settings) on 16 vCPUs (AMD EPYC).", "r²SCAN relaxation, 4 runs (11 atoms, spin-polarised): from 46 s (45 k-points, 4 steps) to 3.4 min (135 k-points, 8 steps) on 16 vCPUs (AMD EPYC), summing to 8.6 min.", "r²SCAN single point with band energies (11 atoms, 150 k-points, bands at 186 k-points): 33 s on 16 vCPUs (AMD EPYC).", "Together these used 3.0 vCPU-hours."]}}